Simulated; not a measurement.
{"material": "amorphous Al₀.₅B₀.₅O₀.₃₃N₀.₇₈ on 4H-SiC", "family": "amorphous insulators on GaN and silicon carbide", "design": {"channel": "4H-SiC", "host": "B", "guest": "Al", "share": 0.5, "nitrogen": 0.7}, "what": "one cell of amorphous Al₀.₅B₀.₅O₀.₃₃N₀.₇₈", "formula": "Al33B33N52O21", "method": "Quenched from the melt with the learned potential PET-MAD, which also gave the vibrations, and relaxed with its cell in r²SCAN (our DFT code). The gap with vibrations is from one snapshot, so its difference from the gap at rest is noisy. A gap is at Γ. It passes over one filled level for every 20 anions, and up to as many empty ones that are spread over fewer than ten atoms. The optical permittivity is from r²SCAN in VASP.", "check_against_measurements": {"summary": "Barriers for holes were compared with 18 photoemission values from three groups, mostly of simple oxides on GaN. A change of insulator within one group's values was 0.63 eV off, against 1.03 eV for predicting no change, but among the metal oxides alone it was hardly better than predicting no change. Barriers for electrons failed the same check (1.6 eV off, no better than no change), and oxynitrides, the interface's own dipole and the other properties are unchecked.", "properties": {"barrier for holes": {"bar": "missed, with an error in a change of 0.63 eV, where 0.5 was allowed and predicting no change gives 1.03", "least_change_taken_as_resolved": "0.65 eV"}}, "failed": {"barrier for electrons": "an error in a change of 1.63 eV, against a bar of 0.50 and 1.60 for predicting no change"}}, "known_limit": "Against 12 measured cases on GaN and SiC, ten of this method's conduction edges were within about 0.8 eV, as often high as low. MgO's was about 3 eV too low, and that of an oxide of Al and Ti 1.5 eV too high. So a change in the barrier for electrons between insulators was no better than predicting none.", "caveats": ["By our own rule, a cell is partly crystallised if its cations' strongest Bragg peak is over half a perfect crystal's. Glassy ones have 0.15 to 0.4 of it, and some lie between.", "The hybrid's gaps of these glasses can miss those of real films by about 2 eV either way. Silica's is 9.9 eV against a measured 8.9 (Afanas'ev and Stesmans, 2000), and MgO's barriers on GaN are 2.3 eV for holes and 0.1 for electrons, against a measured 1.2 and 2.8 (Supardan and colleagues, 2019)."], "quench_ps": 14.1, "partly_crystallised": false, "density_g_cm3": 2.638, "optical_permittivity_zz": 3.634, "gap_ev": {"r2scan": 3.74, "hse06": 4.602, "dielectric_dependent_pbe0": 5.566, "dielectric_dependent_pbe0_with_vibrations": 5.135}, "cations": {"Al": {"anions_around": 4.212, "median_bond_angstrom": 1.873}, "B": {"anions_around": 3.061, "median_bond_angstrom": 1.449}}, "largest_force_left_ev_angstrom": 0.068, "structure_from_learned_potential": {"lattice_angstrom": [[11.347, 0.0, 0.0], [0.0, 11.347, 0.0], [0.0, 0.0, 11.347]], "sites_fractional": [["O", 0.5695, 0.4459, 0.8803], ["O", 0.1824, 0.8512, 0.8352], ["N", 0.2379, 0.834, 0.3249], ["B", 0.8193, 0.7719, 0.5358], ["N", 0.1012, 0.0654, 0.9619], ["O", 0.5011, 0.5984, 0.6061], ["N", 0.4326, 0.9442, 0.2735], ["N", 0.4595, 0.2489, 0.0099], ["O", 0.151, 0.7984, 0.0645], ["O", 0.2987, 0.7579, 0.6716], ["B", 0.593, 0.6572, 0.1379], ["N", 0.744, 0.4461, 0.0048], ["B", 0.7259, 0.9797, 0.3167], ["Al", 0.9795, 0.4948, 0.0323], ["Al", 0.2002, 0.4474, 0.6357], ["B", 0.7877, 0.4064, 0.1223], ["B", 0.642, 0.4303, 0.7851], ["Al", 0.2386, 0.4967, 0.9012], ["B", 0.9319, 0.6507, 0.1946], ["B", 0.8737, 0.988, 0.9215], ["B", 0.1396, 0.1426, 0.0619], ["B", 0.8139, 0.4622, 0.8883], ["Al", 0.0044, 0.5742, 0.7689], ["N", 0.1695, 0.5566, 0.7629], ["Al", 0.9009, 0.977, 0.1313], ["B", 0.5487, 0.2443, 0.0947], ["Al", 0.9677, 0.3291, 0.7579], ["N", 0.6347, 0.8678, 0.7142], ["Al", 0.3413, 0.316, 0.4823], ["N", 0.9429, 0.453, 0.879], ["B", 0.7494, 0.5512, 0.2469], ["Al", 0.2119, 0.6526, 0.0709], ["O", 0.4864, 0.8015, 0.5245], ["N", 0.7562, 0.9232, 0.1955], ["N", 0.612, 0.3556, 0.6838], ["N", 0.6546, 0.1068, 0.3258], ["Al", 0.7611, 0.1267, 0.7599], ["O", 0.3142, 0.2384, 0.3321], ["N", 0.2239, 0.434, 0.4381], ["O", 0.8396, 0.9848, 0.8061], ["N", 0.8504, 0.2412, 0.6999], ["N", 0.4691, 0.0463, 0.5166], ["Al", 0.8119, 0.8153, 0.7392], ["O", 0.5242, 0.7619, 0.1268], ["N", 0.7526, 0.6962, 0.6115], ["N", 0.9327, 0.7138, 0.7982], ["N", 0.7634, 0.2472, 0.4464], ["N", 0.3514, 0.3863, 0.649], ["N", 0.046, 0.2265, 0.0766], ["O", 0.2652, 0.6542, 0.2129], ["B", 0.3725, 0.3218, 0.7647], ["B", 0.017, 0.3211, 0.1587], ["Al", 0.2545, 0.9411, 0.7244], ["B", 0.6231, 0.4908, 0.9827], ["N", 0.3078, 0.6419, 0.4209], ["N", 0.6287, 0.1366, 0.6494], ["B", 0.3595, 0.3289, 0.9913], ["Al", 0.8325, 0.3894, 0.3846], ["Al", 0.461, 0.6917, 0.9837], ["N", 0.0535, 0.9884, 0.2018], ["Al", 0.0938, 0.899, 0.9582], ["Al", 0.3511, 0.2287, 0.1794], ["B", 0.6208, 0.8183, 0.8338], ["N", 0.3018, 0.36, 0.1009], ["B", 0.9648, 0.7692, 0.3755], ["B", 0.6233, 0.1749, 0.2253], ["N", 0.4514, 0.2201, 0.7609], ["N", 0.1673, 0.0827, 0.7429], ["N", 0.6632, 0.1829, 0.1037], ["Al", 0.7471, 0.7792, 0.2993], ["Al", 0.1604, 0.9376, 0.4488], ["O", 0.021, 0.2099, 0.8587], ["N", 0.9993, 0.3895, 0.4272], ["N", 0.8635, 0.0983, 0.001], ["Al", 0.5422, 0.3893, 0.3136], ["Al", 0.2389, 0.7037, 0.8012], ["N", 0.5617, 0.5792, 0.0444], ["Al", 0.7545, 0.3105, 0.5957], ["Al", 0.5838, 0.1765, 0.4779], ["N", 0.9079, 0.379, 0.136], ["N", 0.2334, 0.1182, 0.1409], ["O", 0.8677, 0.5709, 0.2685], ["O", 0.4563, 0.0087, 0.9503], ["N", 0.7515, 0.4901, 0.7807], ["N", 0.9221, 0.6422, 0.0701], ["B", 0.011, 0.4025, 0.556], ["B", 0.3168, 0.5169, 0.3874], ["N", 0.0011, 0.7339, 0.2613], ["B", 0.9836, 0.1629, 0.9798], ["N", 0.6424, 0.8835, 0.362], ["Al", 0.8783, 0.7376, 0.9483], ["Al", 0.5015, 0.4374, 0.5948], ["N", 0.1143, 0.3779, 0.2317], ["B", 0.3458, 0.059, 0.5372], ["B", 0.4547, 0.9226, 0.8704], ["B", 0.1624, 0.0521, 0.2203], ["B", 0.5592, 0.236, 0.7004], ["Al", 0.541, 0.9939, 0.6616], ["N", 0.3112, 0.6468, 0.9411], ["N", 0.7153, 0.4262, 0.2485], ["Al", 0.1111, 0.8369, 0.2107], ["Al", 0.1301, 0.1638, 0.6072], ["N", 0.8297, 0.0291, 0.3887], ["O", 0.7605, 0.4544, 0.5158], ["Al", 0.5977, 0.7337, 0.616], ["B", 0.7696, 0.1373, 0.3903], ["Al", 0.5014, 0.9169, 0.4205], ["O", 0.4134, 0.4793, 0.3261], ["N", 0.1452, 0.5018, 0.0432], ["N", 0.5096, 0.3265, 0.4659], ["B", 0.1084, 0.1185, 0.843], ["N", 0.0884, 0.3223, 0.6325], ["Al", 0.3763, 0.6951, 0.5551], ["N", 0.9282, 0.8921, 0.9857], ["B", 0.2749, 0.7081, 0.3197], ["O", 0.2757, 0.9567, 0.5623], ["Al", 0.5692, 0.8917, 0.2045], ["N", 0.2287, 0.0375, 0.3374], ["N", 0.5186, 0.2567, 0.2197], ["O", 0.86, 0.8748, 0.595], ["O", 0.0593, 0.0496, 0.5217], ["O", 0.0314, 0.8506, 0.4426], ["B", 0.2678, 0.1465, 0.3885], ["N", 0.5067, 0.808, 0.8855], ["B", 0.7318, 0.1435, 0.9997], ["N", 0.678, 0.6514, 0.228], ["O", 0.7264, 0.7786, 0.8828], ["N", 0.2749, 0.1647, 0.5175], ["Al", 0.507, 0.1475, 0.8972], ["O", 0.4122, 0.9581, 0.7552], ["Al", 0.8091, 0.5469, 0.6321], ["B", 0.3142, 0.9346, 0.2987], ["N", 0.9616, 0.4921, 0.6321], ["N", 0.6704, 0.1393, 0.8929], ["Al", 0.9312, 0.9694, 0.4923], ["B", 0.1091, 0.4006, 0.3611], ["N", 0.8501, 0.7496, 0.4178], ["N", 0.3199, 0.3612, 0.8748], ["B", 0.1932, 0.4145, 0.13]]}, "structure_after_r2scan": {"lattice_angstrom": [[11.274, 0.065, 0.115], [0.065, 11.406, -0.006], [0.115, -0.006, 11.316]], "sites_fractional": [["O", 0.5683, 0.4451, 0.8848], ["O", 0.1839, 0.8501, 0.837], ["N", 0.2405, 0.8345, 0.3213], ["B", 0.8188, 0.7711, 0.5361], ["N", 0.1062, 0.0652, 0.9619], ["O", 0.499, 0.5976, 0.6065], ["N", 0.4349, 0.9474, 0.2751], ["N", 0.4581, 0.2458, 0.011], ["O", 0.1548, 0.7989, 0.0659], ["O", 0.2954, 0.7608, 0.6707], ["B", 0.5911, 0.6585, 0.1411], ["N", 0.7424, 0.4464, 0.0065], ["B", 0.7262, 0.9807, 0.3179], ["Al", 0.9783, 0.4952, 0.0312], ["Al", 0.1982, 0.4472, 0.6354], ["B", 0.7861, 0.4066, 0.1238], ["B", 0.6404, 0.4299, 0.7869], ["Al", 0.2392, 0.4969, 0.9012], ["B", 0.9329, 0.6529, 0.1934], ["B", 0.8784, 0.9886, 0.9189], ["B", 0.1414, 0.1441, 0.061], ["B", 0.812, 0.4622, 0.8884], ["Al", 0.0039, 0.5743, 0.7677], ["N", 0.1702, 0.5567, 0.763], ["Al", 0.9028, 0.978, 0.1292], ["B", 0.5486, 0.2434, 0.0941], ["Al", 0.9683, 0.3264, 0.7611], ["N", 0.6349, 0.8686, 0.7144], ["Al", 0.3407, 0.3148, 0.4813], ["N", 0.9422, 0.4524, 0.8784], ["B", 0.749, 0.5529, 0.2477], ["Al", 0.2111, 0.6512, 0.0721], ["O", 0.4857, 0.7996, 0.5237], ["N", 0.7575, 0.9242, 0.1955], ["N", 0.6109, 0.3547, 0.6862], ["N", 0.6546, 0.1086, 0.3249], ["Al", 0.7632, 0.1243, 0.7585], ["O", 0.313, 0.2383, 0.3311], ["N", 0.2224, 0.435, 0.4395], ["O", 0.8446, 0.9846, 0.8037], ["N", 0.8497, 0.2431, 0.7029], ["N", 0.4707, 0.0475, 0.5181], ["Al", 0.8118, 0.8151, 0.7395], ["O", 0.5251, 0.7649, 0.1275], ["N", 0.7516, 0.6951, 0.6116], ["N", 0.9327, 0.7138, 0.7967], ["N", 0.7656, 0.2463, 0.4459], ["N", 0.3499, 0.384, 0.6494], ["N", 0.0463, 0.2272, 0.0764], ["O", 0.2654, 0.651, 0.2131], ["B", 0.3707, 0.3196, 0.7654], ["B", 0.0164, 0.3224, 0.1582], ["Al", 0.2548, 0.9331, 0.7199], ["B", 0.6211, 0.4908, 0.9861], ["N", 0.3048, 0.6432, 0.4213], ["N", 0.6313, 0.1369, 0.6485], ["B", 0.3599, 0.3298, 0.992], ["Al", 0.8322, 0.3879, 0.3854], ["Al", 0.459, 0.6924, 0.9869], ["N", 0.0545, 0.9888, 0.2008], ["Al", 0.0986, 0.9, 0.9612], ["Al", 0.3511, 0.2313, 0.1777], ["B", 0.6196, 0.8195, 0.8349], ["N", 0.3044, 0.3649, 0.1028], ["B", 0.9656, 0.7696, 0.3748], ["B", 0.6241, 0.176, 0.2244], ["N", 0.451, 0.2179, 0.7615], ["N", 0.1677, 0.0775, 0.7398], ["N", 0.6645, 0.1822, 0.1022], ["Al", 0.7479, 0.7796, 0.2995], ["Al", 0.1602, 0.9379, 0.4472], ["O", 0.0237, 0.2087, 0.8584], ["N", 0.9974, 0.3877, 0.4275], ["N", 0.8658, 0.098, 0.9988], ["Al", 0.5425, 0.3907, 0.3136], ["Al", 0.2382, 0.7024, 0.8017], ["N", 0.5587, 0.5793, 0.0494], ["Al", 0.7539, 0.3085, 0.5963], ["Al", 0.5847, 0.1765, 0.4773], ["N", 0.9067, 0.38, 0.1368], ["N", 0.234, 0.1208, 0.14], ["O", 0.8677, 0.5731, 0.2664], ["O", 0.4502, 0.0065, 0.9494], ["N", 0.7499, 0.4898, 0.7808], ["N", 0.9238, 0.6441, 0.0685], ["B", 0.0103, 0.4036, 0.5562], ["B", 0.3145, 0.5184, 0.3876], ["N", 0.0022, 0.7346, 0.2595], ["B", 0.9856, 0.1638, 0.9802], ["N", 0.6439, 0.8855, 0.365], ["Al", 0.8802, 0.7403, 0.9478], ["Al", 0.5011, 0.4358, 0.5952], ["N", 0.1131, 0.379, 0.2313], ["B", 0.3459, 0.0581, 0.537], ["B", 0.4501, 0.9208, 0.8693], ["B", 0.163, 0.0535, 0.2193], ["B", 0.5601, 0.2352, 0.7022], ["Al", 0.5423, 0.996, 0.6622], ["N", 0.3112, 0.6444, 0.9396], ["N", 0.7137, 0.4286, 0.2503], ["Al", 0.1126, 0.8381, 0.2116], ["Al", 0.1279, 0.162, 0.6075], ["N", 0.8297, 0.0287, 0.3895], ["O", 0.7601, 0.4524, 0.5176], ["Al", 0.5954, 0.7342, 0.617], ["B", 0.7716, 0.1373, 0.3894], ["Al", 0.5002, 0.9171, 0.4224], ["O", 0.4142, 0.4815, 0.3274], ["N", 0.1435, 0.5024, 0.0436], ["N", 0.5097, 0.326, 0.4657], ["B", 0.1112, 0.1157, 0.842], ["N", 0.0868, 0.322, 0.6327], ["Al", 0.3747, 0.6948, 0.5538], ["N", 0.9319, 0.8931, 0.9836], ["B", 0.2756, 0.708, 0.3186], ["O", 0.2768, 0.9547, 0.5569], ["Al", 0.5729, 0.8925, 0.2055], ["N", 0.2278, 0.0388, 0.3361], ["N", 0.5196, 0.2594, 0.2194], ["O", 0.8592, 0.8729, 0.5948], ["O", 0.057, 0.0496, 0.5219], ["O", 0.0323, 0.8502, 0.4419], ["B", 0.2675, 0.1463, 0.3874], ["N", 0.5033, 0.8066, 0.885], ["B", 0.7322, 0.1403, 0.9974], ["N", 0.6762, 0.6529, 0.2306], ["O", 0.726, 0.7827, 0.8848], ["N", 0.2751, 0.1637, 0.5164], ["Al", 0.5052, 0.1432, 0.8981], ["O", 0.4113, 0.957, 0.7533], ["Al", 0.8089, 0.5458, 0.6309], ["B", 0.3153, 0.9354, 0.2968], ["N", 0.9648, 0.4986, 0.6279], ["N", 0.6699, 0.1324, 0.8925], ["Al", 0.9302, 0.9689, 0.4933], ["B", 0.1078, 0.4002, 0.3608], ["N", 0.8501, 0.7502, 0.4174], ["N", 0.3176, 0.3592, 0.8761], ["B", 0.1933, 0.4175, 0.1304]]}, "run_times": ["r²SCAN and HSE06 on the channel's crystal in our DFT code (8 atoms): 8 s on 16 vCPUs (Intel Xeon).", "melt, quench and vibrations of the glass with PET-MAD, 6 runs (139 atoms): 1,760 to 4,435 s each on 4 vCPUs (AMD EPYC, Intel Xeon).", "r²SCAN relaxation of the glass in our DFT code, 6 runs (139 atoms): 171 to 433 s each on 16 vCPUs (AMD EPYC, Intel Xeon).", "levels of the glass in our DFT code, once with HSE06 and twice with dielectric-dependent PBE0, 6 runs (139 atoms): 123 to 656 s each on 16 vCPUs (AMD EPYC, Intel Xeon).", "melt and quench of the insulator on the channel with PET-MAD, 10 runs (312 atoms): 1,480 to 2,360 s each on 16 vCPUs (AMD EPYC).", "r²SCAN relaxation of the stack in our DFT code, 10 runs (408 atoms): 202 to 533 s each on 16 vCPUs (AMD EPYC, Intel Xeon)."]}